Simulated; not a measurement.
{"formula": "MgGa2Se4", "space_group": "R-3m", "property": "infrared spectrum", "method": {"name": "r²SCAN+rVV10, from the harmonic vibrations at Γ and the Born charges, with the response to a field in r²SCAN", "program": "dft", "known_error": "In our tests of r²SCAN on 200 measured infrared and Raman lines of 41 crystals, half of the frequencies were within 1.6% and nine in ten within 7%, soft ones worst, but no intensity was compared with a measurement."}, "notes": ["By symmetry, the optical modes are 3A1g + 3Eg, seen in Raman spectra alone; and 3A2u + 3Eu, seen in infrared spectra alone.", "Only a few kinds of bond are examined in naming a mode's motion, so it may also stretch others.", "The lines are at their harmonic, transverse frequencies. Stability away from Γ wasn't calculated. Intensities are areas, averaged over directions and for a mole of the formula as it's written. A relative one has the largest as 100, and is null where symmetry forbids the line. Brackets give the direction of the field that is absorbed. Only the main shares of the kinetic energy are given."], "caution": "Some of these results are doubtful; see the notes after them.", "structure": {"cell": {"a": 3.885, "c": 38.583}, "sites": [["Mg", "3a", 0, 0, 0], ["Ga", "6c", 0, 0, 0.237], ["Se", "6c", 0, 0, 0.1243], ["Se", "6c", 0, 0, 0.2968]], "relaxed_in": "r²SCAN+rVV10", "starting_structure": "a calculated one from the Alexandria database"}, "values": {"infrared_active_lines": 6, "strongest_line_cm-1": 194, "its_intensity_km_per_mol": 662, "total_intensity_km_per_mol": 1631, "highest_polar_longitudinal_frequency_cm-1": 338, "lines": [{"frequency_cm-1": 36, "symmetry": "Eg", "relative_intensity": null, "raman_active": true, "kinetic_energy": "Se 52%, Ga 48%"}, {"frequency_cm-1": 45, "symmetry": "Eu (⊥ c)", "relative_intensity": 0, "raman_active": false, "kinetic_energy": "Se 71%, Ga 19%"}, {"frequency_cm-1": 87, "symmetry": "A1g", "relative_intensity": null, "raman_active": true, "kinetic_energy": "Se 70%, Ga 30%"}, {"frequency_cm-1": 108, "symmetry": "Eg", "relative_intensity": null, "raman_active": true, "kinetic_energy": "Se 99%"}, {"frequency_cm-1": 173, "symmetry": "A2u (∥ c)", "relative_intensity": 1, "raman_active": false, "kinetic_energy": "Se 90%"}, {"frequency_cm-1": 194, "symmetry": "Eu (⊥ c)", "relative_intensity": 100, "raman_active": false, "kinetic_energy": "Ga 52%, Se 48%", "motion": "stretches Ga–Se"}, {"frequency_cm-1": 194, "symmetry": "Eg", "relative_intensity": null, "raman_active": true, "kinetic_energy": "Ga 51%, Se 49%", "motion": "stretches Ga–Se"}, {"frequency_cm-1": 201, "symmetry": "A1g", "relative_intensity": null, "raman_active": true, "kinetic_energy": "Se 88%"}, {"frequency_cm-1": 266, "symmetry": "Eu (⊥ c)", "relative_intensity": 87, "raman_active": false, "kinetic_energy": "Mg 85%, Se 15%"}, {"frequency_cm-1": 300, "symmetry": "A2u (∥ c)", "relative_intensity": 0, "raman_active": false, "kinetic_energy": "Mg 64%, Ga 32%"}, {"frequency_cm-1": 309, "symmetry": "A2u (∥ c)", "relative_intensity": 57, "raman_active": false, "kinetic_energy": "Se 40%, Ga 37%, Mg 23%", "motion": "stretches Ga–Se"}, {"frequency_cm-1": 329, "symmetry": "A1g", "relative_intensity": null, "raman_active": true, "kinetic_energy": "Ga 58%, Se 42%", "motion": "stretches Ga–Se"}]}, "ground_state": {"method": "r²SCAN+rVV10", "program": "dft", "energy_above_hull_meV_per_atom": 11, "magnetic_order": "none"}, "notes_on_the_results": {"notes": ["The second strongest line, at 266 cm⁻¹, is 87% as strong as the strongest, so a small error could make them change places.", "The Born charges, as means over directions and each element's atoms, are 2.17 for Mg, 2.51 for Ga and −1.80 for Se. A line's dipole needn't follow from the mean Born charges, since their principal values run from −2.42 to −0.89 for Se.", "The remaining notes are on the crystal's structure and ground state.", "The crystal lies 11 meV per atom above another structure of this formula, one built by analogy with a form of ZnGa₂Se₄, in space group I-4.", "At its size, the gap in r²SCAN+rVV10 is typically 20 to 40% too narrow, by our tests, and can be under half the real one."]}, "run_times": {"this_property": ["r²SCAN+rVV10 finite-difference Γ-point phonons with their ground state (7 atoms, 256 k-points): 50 s on 16 vCPUs (Intel Xeon).", "r²SCAN DFPT permittivity and Born charges with their ground state (7 atoms, 256 k-points, 800-point k-mesh for the density and further k-points of its own for the field's response): 41 s on 16 vCPUs (AMD EPYC).", "Together these used 24 vCPU-minutes."]}}